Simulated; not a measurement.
{"formula": "Sc6RuGe2", "space_group": "P-62m", "property": "optical response and colour of a metal", "method": {"name": "r²SCAN", "program": "dft", "known_error": "In our tests on 21 metals, its reflectance near 633 nm missed the measured one by 4 percentage points in the median, but by 19 to 28 in copper, TiN and AuAl₂, and in an earlier test by 38 in VN."}, "notes": ["The spectrum is that of independent particles, without local fields or spin–orbit coupling. The free electrons' damping isn't calculated, but taken as 0.1 eV. The transitions between bands are smeared by 0.1 eV, and their lifetimes, which would smooth peaks and dips, are left out.", "A reflectance is a flat surface's at normal incidence, and the colour is that of its mirror reflection in daylight. They and ε are means over polarisations. The film is free-standing and has that mean ε, and the sunlight is AM1.5G. The sphere is far smaller than the wavelength, and a value for a range is a mean over photon energy. The dip is the lowest clear local minimum from 390 to 750 nm, and its place is only rough.", "These are the figures of the magnetic order that is given, and can change much with that order. The plasma energy and colour can be far off if the moments are false.", "The lowest plasmon is taken as the first energy at which ε₁ rises through zero with an ε₂ under 2, or under 5 if that zero is sharp. The strongest peak of energy loss can lie far higher. Over 8 eV ε₁ often grazes zero, so the plasmon can be many eV wide, and another zero could have counted. Its energy hasn't been tested against measurement."], "caution": "The crystal's structure or ground state is in some doubt; see the notes after the results.", "values": {"unscreened_plasma_energy_of_free_electrons_eV": 1.69, "least_unscreened_plasma_energy_over_polarisations_eV": 1.39, "polarisation_of_plasmon_and_onset": "along c", "lowest_plasmon_eV": 14.65, "interband_onset_eV": null, "reflectance_percent": {"450 nm": 48, "550 nm": 46, "633 nm": 40, "650 nm": 39}, "permittivity_at_633_nm": {"ε1": 7.8, "ε2": 12}, "dip_in_reflectance": {"wavelength_nm": 650, "reflectance_percent": 39}, "interband_ε2": {"0.5 eV": 36, "0.75 eV": 45, "1 eV": 36, "1.25 eV": 34, "1.5 eV": 21, "2 eV": 13, "3 eV": 14, "5 eV": 8.8}, "colour_CIELAB": {"L*": 73, "a*": -3, "b*": -3, "C*": 4}, "sunlight_absorbed_by_an_opaque_piece_percent": 48, "daylight_through_a_10_nm_film_percent": 27, "width_of_hyperbolic_range_eV": 0.0, "absorption_of_a_small_sphere_in_water_um2_per_um3": {"400 to 700 nm": 14, "700 to 1350 nm": 6.3}, "mean_interband_ε2_from_800_to_2500_nm": 35}, "structure": {"cell": {"a": 7.274, "c": 4.014}, "sites": [["Sc", "3f", 0.4108, 0, 0], ["Sc", "3g", 0.753, 0, 0.5], ["Ru", "1a", 0, 0, 0], ["Ge", "2d", "1/3", "2/3", 0.5]], "relaxed_in": "r²SCAN", "starting_structure": "a calculated one from the Alexandria database"}, "ground_state": {"method": "r²SCAN", "program": "dft", "energy_above_hull_meV_per_atom": 38, "magnetic_order": "ferromagnetic", "kind_of_order_is_decided_in_this_method": false}, "notes_on_the_results": {"notes": ["The free electrons' plasma energy is 1.69 eV (1.4 across c and 2.2 along c). The plasmon is given for light polarised along c, where the crystal conducts best. That polarisation's ε₁ first rises through zero at 0.28 eV, but with an ε₂ of 60 that is too damped to count as a plasmon. The lowest zero that is sharp, or has little loss, is the plasmon at 14.65 eV.", "Up to 8 eV, the mean ε₂ of the transitions between bands has a local peak of 17 at 2.4 eV. For light polarised along c, the ε₂ of the transitions between bands is already over 1 at 0.3 eV, the lowest energy that is looked at, so no onset is given. A clear window, in which it stays under 1 just above the plasmon, is looked for only where the plasmon lies under 5 eV.", "Between 0.5 and 5 eV, a small sphere of it in water absorbs with its most prominent peak at 1.76 eV, where its cross-section for each volume is 12 μm² per μm³ and ε is −0.71 + 13i for the polarisation that absorbs most. By 5 eV that cross-section has risen further, to 57. The sphere's plasmon needs ε₁ near −3.5 and a small ε₂.", "From 3.34 eV to 3.71 eV, ε₁ is negative for one polarisation and positive for another, and that is the widest of several such stretches. But to count as hyperbolic it has to be larger in size than ε₂ in both, and no such range is 0.05 eV wide. Within that stretch it comes nearest at 3.56 eV, where ε is −2.5 + 12i across c and 3.7 + 17i along c.", "The remaining notes are on the crystal's structure and ground state.", "The magnetic order is undecided, since the lowest states are too close to rank with confidence. DFT often gives a metal weak moments that the real one lacks, so this one's may not be real."]}, "run_times": {"this_property": ["r²SCAN single point with independent-particle optics (9 atoms, 588 k-points, 145 bands, k·p interpolation between the k-points, spin-polarised): 3.6 min on 4 vCPUs (AMD EPYC)."]}}